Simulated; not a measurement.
{"formula": "GeSe1.792S0.208", "space_group": "Fdd2", "property": "random alloy", "of": {"alloy": "Ge(Se1-xSx)2", "x": 0.104}, "method": {"name": "r²SCAN+rVV10 on a special quasirandom cell of 72 atoms, at 0 K and without the entropy of mixing; the gap is HSE06's without spin–orbit coupling, self-consistent on one k-point, plus what a dense mesh adds in the end members, and with degenerate band edges averaged", "program": "The DFT code, and icet 4.0 for the arrangement", "known_error": "In our tests on 150 semiconductors to which it gave 1 to 4 eV, HSE06 missed the measured gap by 0.3 eV on average, and was up to about 1 eV too narrow in ionic ones; in 15 alloys, mostly of tetrahedral semiconductors, its bowing was 0.2 eV off on average."}, "notes": ["A point with no name holds a band edge of an end member, and in the alloy may lie on a valley's slope.", "The distances are means over each shared site's 2 nearest atoms.", "S could take 3 kinds of site, and which it prefers wasn't sought.", "The formation energy is relative to diamond Ge, trigonal Se and orthorhombic S₈.", "Coordinates of k are in the reciprocal axes of the conventional cell."], "structure": {"cell": {"a": 12.327, "b": 23.574, "c": 7.116}, "sites": [["Ge", "8a", 0, 0, 0], ["Ge", "16b", 0.1244, 0.1381, -0.0159], [{"Se": 0.896, "S": 0.104}, "16b", 0.0493, 0.0744, 0.2058], [{"Se": 0.896, "S": 0.104}, "16b", 0.0585, 0.1288, 0.6757], [{"Se": 0.896, "S": 0.104}, "16b", 0.0877, 0.2302, 0.0884]], "relaxed_in": "r²SCAN+rVV10", "starting_structure": "one between the relaxed GeSe2 and GeS2, both begun in the structure of GeSe2, which is a calculated one from the Materials Project"}, "values": {"band_gap_eV": 2.53, "band_gap_with_spin_orbit_eV": 2.53, "gap_type": "indirect", "valence_top_at": "near k = (1, 0.87, 0.2)", "conduction_bottom_at": "near k = (0, 0.28, 0.13)", "least_direct_gap_eV": 2.65, "gaps_to_the_conduction_edge_at_other_points_eV": {"near k = (0, 0, 0.29)": 2.58, "zone-boundary point k = (0, 1, 0)": 2.7}, "bowing_at_this_x_eV": 0.65, "end_members_gaps_in_this_structure_eV": {"GeSe2": 2.48, "GeS2": 3.55}, "mixing_energy_meV_per_atom": 1.7, "interaction_parameter_eV_per_shared_site": 0.028, "formation_energy_eV_per_atom": -0.299, "density_g_per_cm3": 4.26, "volume_Å3_per_atom": 28.72, "volume_above_vegards_law_percent": -0.1, "mean_nearest_neighbour_distances_Å": {"Ge–Se": 2.37, "Ge–S": 2.24}}, "ground_state": {"method": "r²SCAN+rVV10", "program": "dft", "energy_above_hull_meV_per_atom": 12}, "notes_on_the_results": {"notes": ["Among measured and predicted phases the hull is of GeSe2 (I-42d) and GeS2 (I-42d), and lies 10 meV per atom below the end members in this structure, from which the mixing energy is taken.", "The structure is the supercell's average, in GeSe2's symmetry, and the atoms lie up to 0.20 Å from its sites. A learned potential took the relaxation's first steps, and DFT finished it."]}, "run_times": {"this_property": ["r²SCAN+rVV10 single point, 3 runs (18 atoms): from 27 s (15 k-points, spin-polarised) to 43 s (81 k-points) on 4 vCPUs, summing to 99 s.", "r²SCAN+rVV10 relaxation, 3 runs (18 atoms, 15 k-points): from 26 s to 51 s (both of those: 6 steps) on 4 vCPUs, summing to 1.8 min.", "r²SCAN+rVV10 single point with band energies, 4 runs (18 atoms, 21 k-points): from 32 s (bands at 28 k-points) to 70 s (bands at 24 k-points) on 4 vCPUs, summing to 3.5 min.", "The learned potential PET-MAD, first guess at the structure, which DFT may not use (18 atoms): 15 s on 4 vCPUs (Intel Xeon).", "r²SCAN+rVV10 single point, 4 runs (18 atoms): from 15 s (24 k-points, spin-polarised) to 39 s (32 k-points) on 4 vCPUs (AMD EPYC), summing to 95 s.", "r²SCAN+rVV10 single point (18 atoms, 96 k-points): 11 s on 16 vCPUs (Intel Xeon).", "r²SCAN+rVV10 relaxation, 2 runs (6 steps): 12 s (18 atoms, 20 k-points) and 3.1 min (72 atoms, 2×2×2 k-mesh) on 16 vCPUs (Intel Xeon).", "r²SCAN+rVV10 relaxation (18 atoms, 15 k-points, 5 steps): 35 s on 4 vCPUs (Intel Xeon).", "r²SCAN+rVV10 single point with band energies, 4 runs: from 8 s (18 atoms, 20 k-points, bands at 20 k-points) to 55 s (72 atoms, 1 k-point, bands at 8 k-points) on 16 vCPUs (Intel Xeon), summing to 2.1 min.", "r²SCAN+rVV10 single point with band energies, 2 runs (18 atoms, 4 k-points, bands at 5 k-points): 22 to 23 s each on 4 vCPUs (Intel Xeon).", "The learned potential PET-MAD, relaxations of the shaken end members, with the choice of their supercell (72 atoms): 50 s on 4 vCPUs (Intel Xeon).", "HSE06 single point with band energies, 4 runs (18 atoms, bands at 5 k-points): from 26 s (20 k-points) to 1.9 min (4 k-points) on 16 vCPUs (Intel Xeon), summing to 4.0 min.", "icet and the learned potential PET-MAD, search for a special quasirandom structure, and its relaxation to start DFT from (72 atoms): 67 s on 4 vCPUs (Intel Xeon).", "r²SCAN+rVV10+SOC single point with band energies, 2 runs (18 atoms, 4 k-points, bands at 5 k-points): 17 to 20 s each on 16 vCPUs (Intel Xeon).", "HSE06 single point with unfolded bands (72 atoms, 1 k-point, bands at 5 k-points): 24 min on 32 vCPUs (Intel Xeon).", "Together these used 16 vCPU-hours.", "Its runs, timed or not, include those on its pure end members."]}}